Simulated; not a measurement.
{"formula": "K3Ag2F7", "space_group": "Ccce", "property": "relaxed structure and formation energy", "method": {"name": "r²SCAN", "program": "dft", "known_error": "On oxides and halides in our tests, it missed measured formation enthalpies by 0.07 eV per atom and volumes by 1% on average. Its competing phases and elements may have used one too. Put on one zero, their energies agreed within 0.13 meV per atom in nine of ten, but about one magnetic run in fifty ended in another state."}, "notes": ["The hull is built from a list of measured and predicted phases of these elements, in the same method. Most of those were relaxed by a learned potential and then loosely by DFT, which in a few left the potential's cell as it was.", "In our tests the cohesive energies of 22 transition metals missed by 0.4 eV per atom on average, and a compound carries its elements' errors in proportion.", "The states at the Fermi level are averaged over about 0.1 eV.", "A label such as K1 counts that element's sites, in the structure's order.", "The formation energy is relative to bcc K, fcc Ag and F₂ molecules."], "caution": "Some of these results are doubtful; see the notes after them.", "structure": {"origin_choice": 2, "cell": {"a": 6.115, "b": 21.645, "c": 6.114}, "sites": [["K", "4a", 0, 0.25, 0.25], ["K", "8f", 0, 0.0671, 0.25], ["Ag", "8f", 0, 0.651, 0.25], ["F", "4b", 0, 0.25, 0.75], ["F", "8f", 0, 0.5507, 0.25], ["F", "16i", 0.2357, 0.1542, 0.0138]], "relaxed_in": "r²SCAN", "before_relaxation": {"source": "a measured one from the Crystallography Open Database", "space_group": "Ccce", "origin_choice": 2, "cell": {"a": 6.34, "b": 20.812, "c": 6.213}, "sites": [["K", "4a", 0, 0.25, 0.25], ["K", "8f", 0, 0.0621, 0.25], ["Ag", "8f", 0, 0.6484, 0.25], ["F", "4b", 0, 0.25, 0.75], ["F", "8f", 0, 0.5443, 0.25], ["F", "16i", 0.2072, 0.1533, 0.0518]]}}, "values": {"formation_energy_eV_per_atom": -2.183, "energy_above_hull_meV_per_atom": 15, "cohesive_energy_eV_per_atom": 3.39, "band_gap_eV": 0.0, "states_at_fermi_level_per_eV_per_atom": 0.23, "unenhanced_sommerfeld_coefficient_mJ_per_K2_per_mol_of_atoms": 0.54, "density_g_per_cm3": 3.82, "volume_Å3_per_atom": 16.86, "magnetic_order": "none", "dimensions_of_bonding": 3, "is_polar": false, "nearest_neighbours_Å": {"Ag–F": 2.14, "K–F": 2.55}, "neighbours": {"K1": "12 F (4 at 2.91, 4 at 3.06 and 4 at 3.08 Å) [KF₁₂ cuboctahedron]", "K2": "9 F at 2.55 to 3.08 Å", "Ag": "6 F (1 at 2.14, 2 at 2.16 and 3 at 2.17 Å) [AgF₆ octahedron]", "F1": "2 Ag at 2.14 Å (180° apart) and 4 K at 3.06 Å", "F2": "1 Ag at 2.17 Å and 5 K (1 at 2.55 and 4 at 3.08 Å)", "F3": "2 Ag at 2.16 and 2.17 Å (173° apart) and 4 K at 2.78 to 3.08 Å"}, "shortest_distances_of_other_pairs_Å": {"K–Ag": 3.56, "K–K": 3.96}, "lowest_mixture_of_other_formulas": [{"formula": "K2AgF4", "space_group": "P2_1/c", "share_of_atoms": 0.583, "formation_energy_eV_per_atom": -2.307, "structure_is_from": "the Materials Project"}, {"formula": "KAgF3", "space_group": "Pnma", "share_of_atoms": 0.417, "formation_energy_eV_per_atom": -2.045, "structure_is_from": "the Materials Project"}], "energy_above_that_mixture_meV_per_atom": 15}, "measured": ["Measured at 293 K: a = 6.340 Å, b = 20.812 Å and c = 6.213 Å (Mazej et al., CrystEngComm, 2009; COD 7200989). The relaxed volume is 1.3% smaller. In the measured cell, the relaxed fractional coordinates put every atom within 0.30 Å of its measured place. One K atom's nearest neighbours in the measured crystal include F at 2.21 Å, and in the relaxed one those two lie 2.55 Å apart.", "Measured: volume 17.08 Å³/atom (293 K, diffraction)."], "notes_on_the_results": {"notes": ["DFT reaches this structure both by itself and after a learned potential has taken the relaxation's first steps. No distortion of lower symmetry was looked for, except any that an order of spins or orbitals brings, so the crystal may be unstable against one.", "Through its 6 F, Ag shares corners with 5 Ag (Ag–F–Ag 173 to 180°). That count leaves out K.", "Another structure of this formula, one built by analogy in space group I4/mmm, is level with the crystal, and has nearly the same volume.", "The relaxed crystal is itself among the listed phases, and the Materials Project or the COD lists a sample in its space group.", "Weak moments appear on a coarse mesh of k-points, but not on the finest.", "By the formula's charges, there are holes on its Ag or its anions, which r²SCAN may spread too far. So the real crystal may have moments or a gap, as most other salts with such holes do in our calculations."]}, "run_times": {"relaxation_and_ground_state": ["The learned potential PET-MAD, first guess at the structure, which DFT may not use (24 atoms): 17 s on 4 vCPUs (AMD EPYC).", "r²SCAN single point, 3 runs (24 atoms): from 17 s (64 k-points, light settings) to 32 s (24 k-points, spin-polarised) on 4 vCPUs (AMD EPYC), summing to 74 s.", "r²SCAN single point, 32 runs (spin-polarised, light settings): from 11 s (24 atoms, 64 k-points) to 61 s (48 atoms, 50 k-points) on 16 vCPUs (AMD EPYC), summing to 15 min.", "r²SCAN relaxation, 10 runs (spin-polarised): from 33 s (24 atoms, 36 k-points, 7 steps) to 8.0 min (48 atoms, 144 k-points, 4 steps) on 16 vCPUs (AMD EPYC), summing to 27 min.", "r²SCAN single point with band energies (24 atoms, 128 k-points, bands at 102 k-points): 34 s on 16 vCPUs (AMD EPYC).", "Together these used 11 vCPU-hours."]}}